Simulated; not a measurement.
{"formula": "Al2SbAs", "space_group": "P-4m2", "property": "point defect", "of": {"defect": "O on As's site"}, "method": {"name": "HSE06 supercell at one k-point, with the atoms relaxed from where r²SCAN+rVV10 left them after a search in PBEsol, and corrected for its size, with r²SCAN+rVV10's changes of energy in a larger supercell of 96 atoms", "program": "VASP 6.6.1, with our DFT code for the band gap and the permittivities, and pydefect 0.10.1 for the correction", "known_error": "Twenty donors' levels were 0.13 eV from measured ones on average, but the eight deeper than 0.1 eV were 0.3 off and the worst 1.2; those tests had no larger supercell and no relaxation in the hybrid."}, "notes": ["Charges from +1 to −1 were calculated, in a supercell of 48 atoms whose images lie 11.1 Å apart. There, at one mean-value k-point, away from Γ, VASP relaxed ten defect structures with PBEsol, and then, with r²SCAN+rVV10, the best at each charge that the defect held. A relaxation stops, often at its first step in the second functional, once it is predicted to gain under 4 meV more in the first or 8 meV in the second, and that gain is counted. One that runs out of steps may have up to 50 meV left. The size correction (after Kumagai and Oba) uses a static permittivity of 11.0 to 11.2 by axis.", "Only the nearest neighbours are listed, so longer bonds may be left out.", "The remaining notes are on the crystal's structure and ground state.", "Without spin–orbit coupling, a narrow gap in r²SCAN+rVV10 of a compound of Sb, Te, Hg or Tl can be too wide as well as too narrow.", "With spin–orbit coupling a gap in r²SCAN+rVV10 is usually too narrow, so it needn't be nearer the real one than the gap without."], "structure": {"cell": {"a": 4.177, "c": 5.92}, "sites": [["Al", "2g", 0, 0.5, 0.2692], ["Sb", "1a", 0, 0, 0], ["As", "1c", 0.5, 0.5, 0.5]], "relaxed_in": "r²SCAN+rVV10", "starting_structure": "an ordered model of a disordered alloy, made by putting other elements into a structure from the Materials Project or the Crystallography Open Database and relaxing it with the learned potential PET-OMat"}, "values": {"host_band_gap_eV": 1.39, "stable_charges": [1, -1], "transition_levels": [{"charges": "+1/-1", "above_valence_band_eV": 0.85, "below_conduction_band_eV": 0.54}]}, "ground_state": {"method": "r²SCAN+rVV10", "program": "our DFT code", "energy_above_hull_meV_per_atom": 37, "magnetic_order": "none"}, "repeats": [{"of": "the study of a defect in HSE06", "report": ["Our DFT code repeated one HSE06 run for each charge that counts, on the structure that was picked from VASP's runs, with its own PAW files. Counting from the valence-band top, it has (+1/−1) at 0.80 eV (0.85 eV). The defect's emission peaks at 0.20 eV (0.22 eV). The band is 0.37 eV wide (0.38 eV) at 300 K, but that keeps the phonons' energy from VASP's forces. The light is that of the transition that was picked from VASP's levels, and its relaxation is 0.46 eV (0.50 eV). VASP's values are in brackets. The relaxations, the gap, the step from the supercell's k-point to the true valence-band top and the permittivity weren't repeated. Our DFT code's orbitals weren't examined, so VASP's runs decide which states count. The larger supercell wasn't repeated, so our DFT code's energies are the first one's, with the changes that VASP found in the larger.", "The light's figures are only for information in both codes.", "The repeat doesn't remove any doubt that the notes give."], "run_times": {"this_calculation": ["Our DFT code, HSE06 single point, 5 runs (48 atoms, 1 k-point): from 40 s (charged cell) to 2.8 min (spin-polarised) on 16 vCPUs, summing to 6.5 min.", "pydefect, finite-size charge corrections, 3 runs: 2 s each on 4 vCPUs (AMD EPYC), summing to 6 s.", "Our DFT code, r²SCAN+rVV10 single point with band energies (4 atoms, 245 k-points, bands at 26 k-points): 8 s on 4 vCPUs (AMD EPYC).", "Together these used 1.7 vCPU-hours."]}}], "notes_on_the_results": {"notes": ["VASP then relaxed the perfect cell and three of the defect's structures in HSE06, on the same lattice but without dispersion forces. The perfect cell's atoms moved by up to 0.02 Å, which gained 0.01 eV, and the defect's structures were given the same moves beforehand. The valence-band top is the perfect cell's highest level, moved by r²SCAN's step from its k-point to the true top. The gap of 1.39 eV is HSE06's by our DFT code on r²SCAN's structure, plus the 0.06 eV by which relaxing widened it at the cell's k-point. These values leave out spin–orbit coupling, which narrows the ground state's gap by 0.17 eV.", "With r²SCAN+rVV10, VASP also relaxed the states that are stable or nearly so in a larger supercell, of 96 atoms whose images lie 14.5 Å apart, and corrected them likewise. That changed their energies by +0.10 eV at +1, +0.07 eV at 0 and −0.05 eV at −1. HSE06 wasn't run in that cell, and its energies at those charges are given the same changes.", "As the Fermi level rises through the gap, the defect's charge goes from +1 to −1. (+1/−1) lies 0.85 eV above the valence-band top and 0.54 eV below the conduction-band bottom. It takes more than one electron at once (negative U), and there the charge 0 lies 0.14 eV higher.", "Counting from the valence-band top, the study from r²SCAN+rVV10's energies, in HSE06's gap of 1.33 eV on r²SCAN's structure, has (+1/−1) at 0.69 eV.", "At a charge of +1, it has 3 Al at 1.92 to 1.95 Å, where As had 4 Al at 2.50 Å, and lies 0.6 Å off the site, and one Al atom has moved 0.8 Å away from the defect's site. At a charge of −1, it has 3 Al at 1.85 to 1.98 Å, where As had 4 Al at 2.50 Å, and lies 0.9 Å off the site, and one Al atom has moved 1.0 Å towards the defect's site.", "The defect's own relaxation in HSE06 gained 0.01 eV at +1, 0.01 eV at 0 and 0.01 eV at −1.", "The following capture's numbers are only for information, and aren't settled, since one of its two states isn't counted as stable. At a charge of −1 the defect can capture a hole from the valence-band top, which frees 0.71 eV. The atoms then move, by 6.5 amu^½ Å in mass-weighted distance, and give 0.50 eV to phonons, so the emission peaks at 0.22 eV. Of that relaxation, 0.03 eV is the correction for the cell's size, mostly for the ions' polarisation beyond it. The motion and its forces are only those within the cell. By the forces that set off that motion, the phonons' mean energy is 17 meV, and so the Huang–Rhys factor is 29. That makes the band 0.22 eV wide at half its height in the cold, and 0.38 eV at 300 K. The two states' parabolas cross 0.02 eV up, which is the classical barrier to capture without light. Any error in HSE06's gap passes into these energies. This capture is at the level (0/−1), 0.71 eV above the valence-band top and 0.68 eV below the conduction-band bottom. That isn't among the levels above, since the state at a charge of 0 misses being stable by 0.14 eV where it comes nearest. In that state, with one unpaired electron and 36% of the atoms' spin on one Al, it has 3 Al at 1.89 to 1.93 Å, where As had 4 Al at 2.50 Å, and lies 0.7 Å off the site."]}, "run_times": {"this_property": ["Our DFT code, r²SCAN single point, 2 runs (4 atoms): 5 s (96 k-points) and 9 s (392 k-points) on 4 vCPUs (AMD EPYC).", "Our DFT code, r²SCAN single point with band energies, 3 runs (4 atoms): from 5 s (96 k-points, bands at 78 k-points) to 5 s (245 k-points, bands at 4 k-points) on 4 vCPUs (AMD EPYC), summing to 15 s.", "Our DFT code, HSE06 single point with band energies (4 atoms, 245 k-points, bands at 4 k-points): 29 s on 16 vCPUs (AMD EPYC).", "Our DFT code, r²SCAN DFPT Γ-point phonons, permittivity and Born charges with their ground state (4 atoms, 216 k-points, 1,000-point k-mesh for the density and further k-points of its own for the field's response): 54 s on 4 vCPUs (AMD EPYC).", "pydefect, finite-size charge corrections, 14 runs: 2 s each on 4 vCPUs, summing to 28 s.", "Its runs, timed or not, include those on the perfect crystal, and the semilocal search for the defect's structures."]}}